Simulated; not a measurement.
{"formula": "Fe3O4", "space_group": "Fd-3m", "property": "relaxed structure and ground state", "method": {"name": "vdW-DF3-opt2", "program": "VASP 6.6.1", "in_general": "The crystal is relaxed with density functional theory in VASP, a plane-wave PAW code, using vdW-DF3-opt2, a nonlocal van der Waals functional, with spin. DFT starts from a learned potential's guess (PET-MAD or PET-OMat) where that lies near the starting structure, and from the starting structure too where the guess goes far. A few collinear magnetic orders are tried wherever a moment survives, and the relaxation keeps the starting symmetry unless such an order lowers it. All this is at 0 K, for perfectly ordered crystals, without zero-point energy, spin–orbit coupling or a Hubbard U. VASP gives the energies, forces and stresses, and our own optimiser moves the atoms and the cell, with the stress corrected for the finite cutoff.", "caveats": ["This functional's exchange is a GGA's, which makes a magnetic insulator's gap far too narrow, or closes it. In our test rev-vdW-DF2 gave NiCl₂ 1.0 eV, where HSE06 gave 4.2.", "The ground state's runs didn't search the filling of the open d or f shell, so a state of lower energy, perhaps with a gap, may have been missed."]}, "notes": ["This functional's exchange is a GGA's, which makes a magnetic insulator's gap far too narrow, or closes it. In our test rev-vdW-DF2 gave NiCl₂ 1.0 eV, where HSE06 gave 4.2."], "structure": {"origin_choice": 2, "cell": {"a": 8.314}, "sites": [["Fe", "8a", 0.125, 0.125, 0.125], ["Fe", "16d", 0.5, 0.5, 0.5], ["O", "32e", 0.2545, 0.2545, 0.2545]], "relaxed_in": "vdW-DF3-opt2", "starting_structure": "a measured one from the Crystallography Open Database", "before_relaxation": {"space_group": "Fd-3m", "origin_choice": 2, "cell": {"a": 8.395}, "sites": [["Fe", "8a", 0.125, 0.125, 0.125], ["Fe", "16d", 0.5, 0.5, 0.5], ["O", "32e", 0.2546, 0.2546, 0.2546]]}}, "values": {"volume_Å3_per_atom": 10.26, "density_g_per_cm3": 5.35, "formation_energy_eV_per_atom": -1.423, "band_gap_eV": 0.0, "magnetic_order": "ferrimagnetic", "net_spin_moment_μB_per_formula_unit": 4.0, "largest_atomic_spin_moment_μB": 3.35}, "measured": ["Measured at 293 K: a = 8.395 Å (Gatta et al., Physics and Chemistry of Minerals, 2007; COD 9010939). The relaxed volume is 2.9% smaller. In the measured cell, the relaxed fractional coordinates put every atom within 0.01 Å of its measured place."], "notes_on_the_results": {"notes": ["Relaxed Fe₃O₄: space group Fd-3m, 14 atoms in the primitive cell, 10.26 Å³ per atom, 5.35 g/cm³", "Neighbours: Fe1 has 4 O at 1.87 Å [FeO₄ tetrahedron]. Fe2 has 6 O at 2.04 Å [FeO₆ octahedron]. O has 4 Fe (1 at 1.87 and 3 at 2.04 Å). The shortest Fe–Fe distance is 2.94 Å.", "Formation energy: −1.423 eV per atom, from ferromagnetic bcc Fe (space group Im-3m) and O₂ molecules.", "Magnetism: ferrimagnetic, with a net moment of 4.00 μB per formula unit (μ₀M = 0.649 T). Spins are parallel out to 2.94 Å, and opposed in all of the Fe1–Fe2 pairs at 3.45 Å and in none of the Fe1–Fe1 pairs at 3.60 Å. The moments within atomic spheres, whose radii are about 0.4 of each atom's shortest bond and so grow with it, are Fe1 −3.11, Fe2 3.35, O 0.08 μB.", "This is the lowest state found from 19 collinear starts. On the structure relaxed from parallel spins, rougher runs with fewer k-points give the states these energies in meV per Fe, by the share of pairs that are opposed: this order (none of Fe2–Fe2 at 2.97 Å and all of Fe1–Fe2 at 3.48 Å), −436; half of Fe2–Fe2 at 2.97 Å and 3/4 of Fe1–Fe2 at 3.48 Å, −317; half of Fe2–Fe2 at 2.97 Å and half of Fe1–Fe2 at 3.48 Å, −237; parallel, 0. With each relaxed and with the full k-points, this state lies 456 meV per Fe below parallel spins. The list leaves out further states, from −230 up.", "Band gap (vdW-DF3-opt2): none, so it is a metal. The density of states at the Fermi level, averaged over about 0.1 eV, is 0.43 per eV per atom. Its spin polarisation is 100%, in favour of the minority spin. It is a half-metal: the majority spin has a gap of 0.59 eV, with the Fermi level 0.17 eV above the gap's lower edge."]}, "run_times": {"this_calculation": ["VASP, vdW-DF3-opt2 single point, 23 runs (14 atoms): from 44 s (3×3×3 k-mesh, spin-polarised, light settings) to 4.8 min (7×7×7 k-mesh, spin-polarised) on 16 vCPUs, summing to 47 min.", "VASP, vdW-DF3-opt2 single point, 2 runs (28 atoms, spin-polarised, light settings): 3.9 min (64 k-points) and 4.7 min (54 k-points) on 32 vCPUs (Intel Xeon).", "The learned potential PET-OMat, finite-difference Hessian to precondition DFT's relaxation, 2 runs (14 atoms): 10 to 14 s each on 4 vCPUs (AMD EPYC).", "VASP, vdW-DF3-opt2 relaxation, 2 runs (14 atoms, 5×5×5 k-mesh, spin-polarised): 7.2 min (4 steps) and 8.2 min (5 steps) on 16 vCPUs.", "VASP, vdW-DF3-opt2 single point with band energies (14 atoms, 7×7×7 k-mesh, bands at 49 k-points, spin-polarised): 5.9 min on 16 vCPUs (AMD EPYC).", "Together these used 23 vCPU-hours."]}}